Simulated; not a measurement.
{"formula": "SrCrN2", "space_group": "P2_1/c", "property": "refractive index and optical absorption", "method": {"name": "r²SCAN by independent particles, moved to HSE06's gap, without excitons, local fields, phonons or spin–orbit coupling", "program": "dft", "known_error": "We have no test on magnets, and in our tests on 54 other crystals with direct gaps over 1.2 eV, it missed the refractive index measured below the gap by 3% on average."}, "notes": ["HSE06 can open a false gap in a magnetic chalcogenide, pnictide or intermetallic compound of V, Cr, Fe, Co or Ni that is really a metal, or make a real gap far too wide: in one of our tests three times the measured one.", "The onsets share the error of HSE06's gap. In our tests on 44 magnetic insulators of 3d metals, HSE06 missed the measured gap, mostly an edge of absorption, by 0.7 eV on average, and was usually too wide.", "Coordinates of k are in the reciprocal axes of the conventional cell.", "The remaining notes are on the crystal's structure and ground state.", "r²SCAN can choose the wrong magnetic order, or give one to a crystal that really has none."], "caution": "Some of these results are doubtful; see the notes after them.", "structure": {"cell": {"a": 6.003, "b": 7.542, "c": 5.708, "beta": 113.14}, "sites": [["Sr", "4e", 0.1633, 0.0817, 0.3193], ["Cr", "4e", 0.3937, 0.6388, 0.4145], ["N", "4e", 0.2938, 0.7043, 0.088], ["N", "4e", 0.2727, 0.0862, 0.9246]], "relaxed_in": "r²SCAN", "starting_structure": "a calculated one from the Materials Project"}, "values": {"refractive_index_at_long_wavelengths": 3.42, "electronic_permittivity": 12.5, "refractive_index_at_589_nm": 2.57, "refractive_index_at_589_nm_by_polarisation": {"along c": 1.24, "perpendicular to the bc plane": 2.76, "along b": 3.71}, "birefringence_at_long_wavelengths": 2.113, "birefringence_at_589_nm": 2.467, "abbe_number": null, "onset_of_direct_absorption_at_1_per_μm_eV": 1.29, "onset_above_band_gap_eV": 0.08, "onset_of_direct_absorption_at_10_per_μm_eV": 1.38, "direct_absorption_at_589_nm_per_μm": 33, "efficiency_of_an_ideal_solar_cell_0.5_μm_thick_by_direct_absorption_percent": 30.6}, "ground_state": {"method": "r²SCAN", "program": "dft", "energy_above_hull_meV_per_atom": 82, "magnetic_order": "antiferromagnetic"}, "notes_on_the_results": {"notes": ["Every transition is moved up by 1.05 eV, which makes the least direct gap 1.25 eV, as in HSE06. The band gap in HSE06 is 1.21 eV, and without phonons nothing is absorbed between the two.", "The transition across r²SCAN's least direct gap, at the zone-boundary point k = (0.5, 0, 0), is forbidden or nearly so: its Kane energy 2|p|²/m is under 0.01 eV. No transition at that point up to 3.0 eV higher has a mean Kane energy of 1 eV.", "Some polarisation reaches 1 per μm at 1.27 eV, and at 1.36 eV all of them do, a spread of 0.09 eV. The first polarisation lies along b and the last nearly perpendicular to the bc plane, 90° apart.", "Up to 8 eV, the mean ε₂, smoothed by 0.1 eV, has peaks of 29 at 1.5 eV and 7.2 at 7.9 eV.", "Light of 589 nm lies above the direct gap, so the index there is the real part of a complex one, which we haven't tested and which can change fast with the wavelength. The mean index doesn't rise from 656 nm to 486, where it is 2.67 and 2.52, so it has no Abbe number.", "The mean indices, the absorption, its onsets and the efficiency are from n and k averaged over the three principal polarisations, whose permittivities are the eigenvalues of the complex tensor. The electronic permittivity is the mean of those eigenvalues in the static limit, and so needn't be the mean index squared. At 589 nm the three polarisations have indices of 1.24, 2.76 and 3.71, and coefficients 4πk/λ of 75, 5.4 and 18 per μm. The onsets that are given for single polarisations are for linear ones, which needn't be these. Where the polarisations differ much, a real film or powder can be far from their mean, depending on its grains' size and orientation. For the first polarisation, ε₁ is negative, and a flat face would reflect 72% of the light, so the coefficient says how fast light dies away inside the crystal, and not how much of a beam is absorbed. Strong transitions at lower photon energies push at least one polarisation's ε₁ near or below zero there. Local fields and those transitions' lifetimes would move and weaken that resonance, so the values at this wavelength are only rough.", "Sunlight (AM1.5G) offers 39.5 mA/cm² above the band gap of 1.21 eV, of which a film 500 nm thick on a mirror, with no reflection at its front, absorbs 36.4. With only the radiative loss of a perfect absorber with that gap, a film's efficiency would be 30.6%. That is as uncertain as the absorption near the edge.", "The shift exceeds the gap that it corrects, so the strength of the absorption near the edge is uncertain. Where that absorption is strong, the index is uncertain too, even at long wavelengths. In a magnet one shift for all transitions is crude, and those within an ion's own shell, which colour many such crystals, are missing.", "The remaining notes are on the crystal's structure and ground state.", "Calculated moments can open a gap as narrow as this crystal's in one that is really a metal, as r²SCAN's do in TaSe₂, though a real gap may also be wider."]}, "run_times": {"this_property": ["HSE06 single point with band energies (16 atoms, 45 k-points, bands at 5 k-points, spin-polarised): 71 s on 16 vCPUs (AMD EPYC).", "r²SCAN single point with independent-particle optics (16 atoms, 180 k-points, 90-point k-mesh for the optics, 159 bands, k·p interpolation between the k-points, spin-polarised): 85 s on 16 vCPUs (AMD EPYC).", "r²SCAN single point with independent-particle optics (16 atoms, 180 k-points, 1 k-point for the optics, 59 empty bands, spin-polarised): 1.8 min on 16 vCPUs (AMD EPYC).", "Together these used 71 vCPU-minutes."]}}